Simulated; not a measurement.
{"formula": "FeAs2", "space_group": "Pnnm", "property": "point defect", "of": {"defect": "interstitial H"}, "method": {"name": "r²SCAN supercell at one k-point, searched from several starting structures in PBEsol, corrected for its size, and set against HSE06's band edges", "program": "VASP 6.6.1, with our DFT code for the band edges and the permittivity, and pydefect 0.10.1 for the correction", "known_error": "Hydrogen's levels were 0.07 eV from measured ones on average in eight semiconductors; formation energies were 0.5 eV off for Schottky and Frenkel pairs, nearly all in halides, and a like calculation of neutral oxygen vacancies was 0.8 eV off."}, "notes": ["Charges from +1 to −1 were calculated, in a supercell of 48 atoms whose images lie 9.8 Å apart. There, at one mean-value k-point, away from Γ, VASP relaxed 13 defect structures with PBEsol, and then, with r²SCAN, the best at each charge that the defect held. A relaxation stops, often at its first step in the second functional, once it is predicted to gain under 4 meV more in the first or 8 meV in the second, and that gain is counted. One that runs out of steps may have up to 50 meV left. The size correction (after Kumagai and Oba) uses a static permittivity of 31 to 42 by axis.", "H₂ is taken as no richer than at 1000 K and 1 bar, and all else is at 0 K.", "Only the nearest neighbours are listed, so longer bonds may be left out. HSE06 may make the gap of a non-magnetic compound of Fe far too wide, as it does pyrite's by over 1 eV, so levels may lie nearer one edge or both than is given. The edges' error also passes into the formation energies of charged states, and of those with a shallow or localised carrier."], "caution": "Some of these results are doubtful; see the notes after them.", "structure": {"cell": {"a": 5.25, "b": 5.966, "c": 2.873}, "sites": [["Fe", "2a", 0, 0, 0], ["As", "4g", 0.1787, 0.363, 0]], "relaxed_in": "r²SCAN", "starting_structure": "a measured one from the Crystallography Open Database"}, "values": {"host_band_gap_eV": 1.31, "stable_charges": [1, 0], "further_charges_may_be_stable": true, "transition_levels": [{"charges": "+1/0", "above_valence_band_eV": null, "below_conduction_band_eV": null}], "formation_energy_with_fermi_level_at_valence_band_top_eV": {"+1": 0.69, "0": null}, "formation_energy_with_fermi_level_in_mid_gap_eV": 1.35, "growth_for_these_energies": {"favours_the_defect": "most", "chemical_potentials_from_elements_at_0_K_eV": {"H": -0.71}, "in_equilibrium_with": ["H₂ gas at 1000 K and 1 bar"]}}, "ground_state": {"method": "r²SCAN", "program": "our DFT code", "energy_above_hull_meV_per_atom": 0, "magnetic_order": "none"}, "notes_on_the_results": {"notes": ["Aligned by the mean electrostatic potential, HSE06's valence-band top lies 0.37 eV below r²SCAN's, and its conduction-band bottom 0.46 eV above r²SCAN's, whose gap is 0.48 eV with the supercell's settings. Unless it is said below, a deep level stays put while those edges move, so its depth changes by that edge's shift.", "The level (+1/0) isn't settled: at a charge of 0, not every starting structure settled in the search for a distortion that traps its electron. It isn't known whether the defect can turn negative.", "At a charge of +1, it has 1 Fe at 1.49 Å and 1 As at 1.78 Å.", "These further numbers aren't settled. A state at a charge of 0 isn't counted, since a carrier might trap itself more deeply. If it is counted, then by r²SCAN's own states, at +1, 0 and −1, (+1/0) lies 0.59 eV below the conduction-band bottom.", "These numbers aren't settled, and are only for information. With the Fermi level at the valence-band top, the formation energy came out at 1.99 eV or less at a charge of 0. A bound isn't a run's energy, but that of the next charge with a weakly bound carrier added.", "With the Fermi level at the valence-band top, the formation energy is 3.93 eV at a charge of −1. By these runs that charge is never stable, and in a larger cell the defect may not keep it.", "The remaining notes are on the crystal's structure and ground state.", "At its size, the gap in r²SCAN is typically 20 to 40% too narrow, by our tests, and can be under half the real one."]}, "run_times": {"this_property": ["Our DFT code, r²SCAN single point (6 atoms, 108 k-points): 5 s on 4 vCPUs (AMD EPYC).", "Our DFT code, HSE06 single point with band energies (6 atoms, 250 k-points, bands at 5 k-points): 1.9 min on 16 vCPUs (AMD EPYC).", "Our DFT code, r²SCAN single point with band energies (6 atoms, 250 k-points, bands at 4 k-points): 8 s on 4 vCPUs (AMD EPYC).", "Our DFT code, r²SCAN DFPT Γ-point phonons, permittivity and Born charges with their ground state (6 atoms, 440 k-points, further k-points of its own for the field's response): 33 s on 16 vCPUs (AMD EPYC).", "pydefect, finite-size charge corrections, 19 runs: 2 to 3 s each on 4 vCPUs, summing to 43 s.", "Its runs, timed or not, include those on the perfect crystal, and any on an element, but not those behind its hull of competing phases."]}}